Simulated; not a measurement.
{"step": "cyclo[C(CH)CHCHCHCH]* → cyclo[C(C)CHCHCHCH]* + H*", "face": "Ir(211)", "about": "Part of a network of reactions for the thermal atomic layer deposition of Ir on itself. The slab was cut from the crystal at rev-vdW-DF2's lattice (a = 3.859 Å), and is 8.5 Å thick, with its lowest 50% of atoms held. It has (111) terraces three atoms wide, between (100) steps. In rev-vdW-DF2's tests of this slab with Cl, CO and an adatom, a finer k-mesh than the energies' moved an energy of adsorption by up to 0.008 eV (0.4%), a wider cell (where the site was the same) by 0.009 eV (0.5%), and more held layers by 0.02 eV (1.2%), where the percentages are of those energies' mean size.", "method": "Plane-wave PAW DFT in our DFT code. rev-vdW-DF2 made the structures and vibrations, from starts that learned potentials proposed, and r²SCAN+rVV10, optB88-vdW and RPBE are single points on those structures. optB88-vdW is close kin to rev-vdW-DF2, so their agreement shows little, and RPBE has no dispersion, so it binds large fragments too weakly. A star marks what is adsorbed. Each fragment is alone in its cell on a clean face, where a film that grows is crowded and rough. Energies are electronic, with no zero-point energy unless they say so. The slab is Ir72, with its lowest 36 atoms held, in a cell of 1.09 nm² by 25 Å, with a dipole correction. Its k-mesh is 2×2 shifted for structures and 3×3 shifted for energies, which are extrapolated from a Gaussian smearing of 0.2 eV. Each energy had a search for lower electronic states. rev-vdW-DF2's also tested for a magnet, and the other methods have spin only where it found one. Wavenumbers are with the slab held still, so by the reduced mass the stretch of a bond to one of its atoms is too low, by up to about half where that atom is much the lighter. Reactants and products are each at their lowest found, and apart, from runs that aren't among those timed here. Atoms count as bonded within 1.22 times the sum of their covalent radii plus 0.1 Å, and hollows of different stacking aren't told apart.", "search": "The learned potential PET-MAD began 18 scans and 40 guesses with the bonds half made, and refined the lowest, which it also tried at 24 other places. Another learned potential climbed from 32 copies of the lowest tops. DFT tried 2 of the lowest paths, and a lower one may exist. Moves between sites and conformers are taken to be faster than the step. One calculator jumped between all these structures, which is the likely cause of any warning on its trajectory's energy.", "known_errors": ["Against 15 barriers of small molecules on Ru, Rh, Ir and NiAl, derived from measurements (three are those of functionals that match molecular beams, one of them RPBE), the mean absolute error was 0.41 eV (46% of the mean size) in rev-vdW-DF2, 0.50 (55%) in r²SCAN+rVV10, 0.35 (39%) in optB88-vdW and 0.16 (18%) in RPBE. On average rev-vdW-DF2 put the 7 from the gas 0.56 eV (77%) too low, the 5 splittings on the surface 0.29 eV (31%) too low and the 3 recombinations 0.28 eV (22%) too high. In rev-vdW-DF2, 29 differences between them of over 0.2 eV (0.87 on average) were 58% off, and 86% had the right sign. So rev-vdW-DF2 missed our pass mark (0.2 eV and 25%, with differences under 50% off and 85% right in sign). RPBE met it. Trends between faces are barely tested. No measured case had a halogen, a precursor or a large ligand, or was on Mo or a silicide.", "A random 162 steps were searched again on PET-MAD alone, about three times as hard and from another seed. In rev-vdW-DF2 its top was over 0.1 eV lower (about 14% of a typical barrier) in 24, and that much higher in 11. Only 10 of the lower ones were converged saddles that lead to the products, and those were at most 0.5 eV lower.", "As a test of the program alone, VASP made r²SCAN+rVV10 single points on the same structures for 1099 steps of smaller fragments without spin. Its barriers differed from our DFT code's by a mean 0.004 eV (0.6% of their mean size), and by at most 0.03."], "outcome": "The top is a saddle that was converged on DFT's forces, with a negative curvature along its mode. DFT relaxations from its two sides gave the structures before and after it. Those could stop at 0.05 eV/Å, so either may be a shelf and no true minimum.", "top_above_the_reactants_eV": {"rev-vdW-DF2": 0.39, "r²SCAN+rVV10": 0.35, "optB88-vdW": 0.5, "RPBE": 0.35, "range": "0.15 eV, 38% of their mean size (0.15 eV without RPBE)"}, "reaction_energy_eV": {"rev-vdW-DF2": -0.51, "r²SCAN+rVV10": -0.62, "optB88-vdW": -0.39, "RPBE": -0.47, "range": "0.23 eV, 46% of their mean size (0.23 eV without RPBE)", "signs": "agree"}, "rates": {"about": "By transition-state theory, at kT/h over the highest in free energy of the top and the two sides, with no tunnelling, diffusion or count of equivalent paths. Where two fragments meet, a constant is per site, and is to be multiplied by both coverages. The adsorbate's atoms vibrate harmonically on a rigid slab, with imaginary modes and those under 50 cm⁻¹ raised to that, which understates the entropy of what is loosely bound.", "°C": [200, 300, 400], "forward": {"rev-vdW-DF2_zero_point_change_to_the_top_eV": -0.15, "rev-vdW-DF2_prefactor_over_the_top_at_300_°C_per_s": "9.1e+12", "log10_rate_constant_per_s": {"rev-vdW-DF2": [10.3, 10.9, 11.2], "r²SCAN+rVV10": [10.8, 11.2, 11.5], "optB88-vdW": [9.1, 9.8, 10.4], "RPBE": [10.8, 11.2, 11.5], "range": [1.7, 1.4, 1.1], "range_without_RPBE": [1.7, 1.4, 1.1]}}, "backward": {"rev-vdW-DF2_zero_point_change_to_the_top_eV": -0.02, "rev-vdW-DF2_prefactor_over_the_top_at_300_°C_per_s": "6.7e+12", "log10_rate_constant_per_s": {"rev-vdW-DF2": [3.5, 5.2, 6.3], "r²SCAN+rVV10": [2.7, 4.5, 5.8], "optB88-vdW": [3.5, 5.1, 6.3], "RPBE": [4.3, 5.8, 6.9], "range": [1.6, 1.3, 1.1], "range_without_RPBE": [0.8, 0.7, 0.5]}}}, "in_rev-vdW-DF2": {"apart": {"cyclo[C(CH)CHCHCHCH]*": "C to 2 Ir; C to 1 Ir (×5)", "cyclo[C(C)CHCHCHCH]*": "C to 3 Ir; C to 1 Ir (×4)", "H*": "H to 2 Ir"}, "along_the_path": {"before": {"eV_against_the_top_on_the_structures_mesh": -0.25, "parting_C1–H2_Å": 1.11, "bonded": "C to 2 Ir; C to 1 Ir (×5)"}, "top": {"eV_against_the_top_on_the_structures_mesh": 0.0, "parting_C1–H2_Å": 1.46, "bonded": "C to 3 Ir; H to 1 Ir; C to 1 Ir (×5)"}, "after": {"eV_against_the_top_on_the_structures_mesh": -0.67, "parting_C1–H2_Å": 2.64, "bonded": "C to 3 Ir; H to 1 Ir; C to 1 Ir (×5)"}}, "at_the_top": {"bonds_to_the_slab_Å": {"C1–Ir(s)": [2.03, 2.08, 2.1], "H2–Ir(s)": [1.72], "C3–Ir(s)": [2.12], "C4–Ir(s)": [2.2], "C6–Ir(s)": [2.27], "C8–Ir(s)": [2.21], "C10–Ir(s)": [2.18]}, "own_bonds_Å": {"C1–C3": 1.46, "C3–C4": 1.46, "C4–C6": 1.47, "C6–C8": 1.44, "C3–C10": 1.51, "C8–C10": 1.5}, "bader_charge_e": -0.45, "bader_charges_e": {"C1": -0.36, "C3": -0.06, "C4": -0.09, "C6": -0.08, "C8": -0.09, "C10": -0.09}, "work_function_eV": {"clean": 5.53, "with_it": 4.69}, "d_band_centre_of_the_bonded_atoms_when_clean_eV": -2.05, "largest_move_of_a_slab_atom_Å": 0.17, "wavenumbers_cm-1": "799i 142 209 265 323 393 462 474 509 584 590 652 719 748 780 804 846 861 899 933 969 1036 1142 1167 1211 1279 1295 1352 1775 3015 3098 3104 3114", "structure_Å": "C1 0.00 0.00 1.01; H2 -0.43 1.20 1.71; C3 1.04 -0.72 1.75; C4 2.28 -0.05 2.13; H5 2.35 0.94 2.59; C6 3.33 -1.07 2.22; H7 4.26 -0.92 2.77; C8 2.76 -2.35 1.91; H9 3.15 -3.29 2.28; C10 1.32 -2.20 1.54; H11 0.59 -2.92 1.94; Ir(s) -0.80 -0.80 -0.67; Ir(s) 1.83 0.17 -0.01; Ir(s) -0.46 1.81 0.10; Ir(s) 3.83 -1.69 0.10; Ir(s) 1.36 -2.48 -0.62"}}, "run_times": ["a search for a fragment's poses with the learned potential PET-MAD (83 atoms): 799 s on 16 vCPUs (Intel Xeon).", "a search for a step's saddles with the learned potential PET-MAD (83 atoms): 1,103 s on 16 vCPUs (Intel Xeon).", "rev-vdW-DF2 search for a saddle and its ends in our DFT code, with the learned potential PET-MAD choosing the steps (83 atoms): 638 s on 16 vCPUs (AMD EPYC).", "rev-vdW-DF2 relaxation of a slab in our DFT code (72 atoms): 37 s on 16 vCPUs (AMD EPYC).", "rev-vdW-DF2 single point on a slab in our DFT code, with a search for lower electronic states, 3 runs (72 to 83 atoms): 23 to 376 s each on 16 vCPUs (AMD EPYC).", "r²SCAN+rVV10 single point on a slab in our DFT code, with a search for lower electronic states, 2 runs (72 to 83 atoms): 120 to 180 s each on 16 vCPUs (AMD EPYC).", "optB88-vdW single point on a slab in our DFT code, with a search for lower electronic states, 2 runs (72 to 83 atoms): 48 to 74 s each on 16 vCPUs (AMD EPYC).", "RPBE single point on a slab in our DFT code, with a search for lower electronic states, 2 runs (72 to 83 atoms): 37 to 49 s each on 16 vCPUs (AMD EPYC).", "searches for saddles and their ends with a learned potential, and not DFT (83 atoms): 22 s on one shared H100.", "rev-vdW-DF2 force constants of an adsorbate by finite differences in our DFT code, 2 runs (83 atoms): 526 to 651 s each on 16 vCPUs (AMD EPYC)."]}